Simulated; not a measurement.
{"fragment": "HCO", "formula": "CHO", "covered_by": "acac*, 3 in the cell, or 1.8 a nm²", "abbreviations": {"acac": "acetylacetonate, C5H7O2"}, "face": "Ru(10-15)", "about": "Part of a network of reactions for the thermal atomic layer deposition of Ru on itself. The slab was cut from the crystal at rev-vdW-DF2's lattice (a = 2.711, c = 4.276 Å), and is 7.2 Å thick, with its lowest 50% of atoms held. It has narrow (0001) terraces, between steps of both close-packed sorts. In rev-vdW-DF2's tests of this slab with Cl, CO and an adatom, a finer k-mesh than the energies' moved an energy of adsorption by up to 0.01 eV (0.6%), a wider cell (where the site was the same) by 0.01 eV (0.6%), and more held layers by 0.13 eV (7.0%), where the percentages are of those energies' mean size.", "method": "Plane-wave PAW DFT in our DFT code. rev-vdW-DF2 made the structures and vibrations, from starts that learned potentials proposed, and r²SCAN+rVV10, optB88-vdW and RPBE are single points on those structures. optB88-vdW is close kin to rev-vdW-DF2, so their agreement shows little. RPBE has no dispersion, so it binds large fragments too weakly, to the slab and to each other. A star marks what is adsorbed. Energies are electronic, with no zero-point energy unless they say so. PET-MAD ran with D3 dispersion. The slab is Ru100, with its lowest 50 atoms held, in a cell of 1.69 nm² by 25 Å, with a dipole correction. Its k-mesh is 2×2 shifted for structures and 2×2 shifted for energies, which are extrapolated from a Gaussian smearing of 0.2 eV. Each energy had a search for lower electronic states. rev-vdW-DF2's also tested for a magnet, and the other methods have spin only where it found one. In a bond or a structure the slab's atoms are marked (s) and the layer's (l), and z is from the slab's highest atom under the layer alone. Atoms count as bonded within 1.22 times the sum of their covalent radii plus 0.1 Å, and hollows of different stacking aren't told apart. Wavenumbers are with the slab held still, so by the reduced mass the stretch of a bond to one of its atoms is too low, by up to about half where that atom is much the lighter. The layer is held still too, so the stretch of a heavy atom's bond to one of its light atoms can be several times too low. The layer's copies are spectators, and whatever the equation names is added to them. Every structure has that same count, which stay whole on the slab but are arranged anew, and its energy is taken against the layer alone, as its own search arranged it, which needn't be the lowest way. What is added can squeeze the spectators into the rest of a small cell, which can cost more than on a wide face at this coverage. Only a metal atom that is added, bare or in a complex, may bond to spectators, and not if one of its ligands is their like. Any other bond to one counts as another species, and so as another step. Whether such a layer would form, or last at a process's temperature, isn't tested here.", "the_layer_alone_in_rev-vdW-DF2": {"copies_by_their_bonds": {"C to 1 Ru (×2); O to 1 Ru; O to 2 Ru": 1, "O to 2 Ru (×2)": 1, "C to 1 Ru (×2); O to 1 Ru (×2)": 1}}, "known_errors": ["Against 9 binding energies of H, O and small molecules on Ru, Rh and Ir, derived from measurements, the mean absolute error was 0.33 eV (29% of the mean size) in rev-vdW-DF2, 0.49 (43%) in r²SCAN+rVV10, 0.33 (29%) in optB88-vdW and 0.29 (25%) in RPBE. In rev-vdW-DF2, all of them were too strong. RPBE's error is mostly that of NH₃ and two alkanes, which it binds too weakly or not at all. In rev-vdW-DF2, 7 differences between them of over 0.2 eV (0.61 on average) were 25% off, and 100% had the right sign. So rev-vdW-DF2 missed our pass mark (0.2 eV and 25%, with differences under 50% off and 85% right in sign). Trends between faces are barely tested. No measured case had a halogen, a precursor or a large ligand, or was on Mo or a compound.", "That check is of clean faces. Among spectators only two values were checked, water's binding among O on Ru and CO's barrier to burning among O on Rh (with 0.44 of a layer, against the measured 0.5), and the mean absolute error was 0.18 eV (20% of the mean size) in rev-vdW-DF2, 0.33 (37%) in r²SCAN+rVV10, 0.18 (21%) in optB88-vdW and 0.27 (30%) in RPBE. These are too few for a pass.", "A lower arrangement may exist. A fragment that is no step's reactant has seldom had such a start.", "Of 161 random states and tops on covered faces, a search twice as long from another seed found one lower by over 0.1 eV for 29 (18%), by 1.12 eV at most, and only a higher one for 25. It found one for 1 of the 2 that had none.", "In 14 random cases with no spin in the narrower cells, VASP's r²SCAN+rVV10 gave the saddles' heights over their two ends within 0.008 eV of this program's on average (1.0% of their mean size), and 0.04 eV at worst."], "search": "The learned potential PET-MAD relaxed 66 starts, and then 32 changes to the lowest. Some were set aside, as it bonded to a spectator (6 starts); it broke up (3 starts). Another learned potential relaxed the lowest again. DFT relaxed 4 of the proposed structures.", "reaction": "CH4(g) + H2O(g) → HCO* + 2.5 H2(g)", "its_energy_eV": {"covered": {"rev-vdW-DF2": 0.55, "r²SCAN+rVV10": 0.59, "optB88-vdW": 0.6, "RPBE": 1.49, "range": "0.94 eV, 116% of their mean size (0.05 eV without RPBE)", "signs": "agree"}, "clean": {"rev-vdW-DF2": 0.64, "r²SCAN+rVV10": 0.65, "optB88-vdW": 0.71, "RPBE": 1.53}}, "rise_from_the_clean_face_eV": {"rev-vdW-DF2": -0.09, "r²SCAN+rVV10": -0.06, "optB88-vdW": -0.11, "RPBE": -0.04, "range": "0.07 eV, of values near zero (0.05 eV without RPBE)", "signs": "agree"}, "in_rev-vdW-DF2": {"bonded": "C to 2 Ru; O to 1 Ru", "bonded_on_the_clean_face": "C to 3 Ru; H to 1 Ru; O to 2 Ru", "bonds_to_the_slab_Å": {"C1–Ru(s)": [1.94, 2.49], "O3–Ru(s)": [2.08]}, "own_bonds_Å": {"C1–H2": 1.12, "C1–O3": 1.28}, "bader_charge_e": -0.46, "bader_charges_e": {"C1": 0.52, "H2": 0.08, "O3": -1.05}, "work_function_eV": {"the_layer_alone": 4.04, "with_it": 4.39}, "wavenumbers_cm-1": "65 118 241 345 451 645 1156 1312 2791", "to_the_nearest_spectators_Å": ["O3–H(l) 3.58", "O3–O(l) 3.74", "O3–H(l) 3.79"], "structure_Å": "C1 0.00 0.00 1.67; H2 -0.07 -0.76 2.49; O3 -0.41 1.18 1.93; Ru(s) -0.77 1.60 -0.07; Ru(s) 0.53 -0.78 -0.02; H(l) -3.92 1.75 1.50; O(l) -2.52 4.27 1.95; H(l) 3.03 2.72 1.55"}, "notes": ["Some of the clean face's values are from a cell of another width."], "run_times": ["a search for a fragment's layers with the learned potential PET-MAD (240 atoms): 7,437 s on 16 vCPUs (AMD EPYC).", "anneals by molecular dynamics, and relaxations with a learned potential, and not DFT (142 atoms): 126 s on one shared H100.", "relaxations with a learned potential, and not DFT, 2 runs (142 to 145 atoms): 2 to 3 s each on one shared H100.", "rev-vdW-DF2 relaxation of a slab in our DFT code, 8 runs (142 to 145 atoms): 330 to 815 s each on 16 vCPUs (AMD EPYC, Intel Xeon).", "rev-vdW-DF2 single point on a slab in our DFT code, with a search for lower electronic states, 5 runs (142 to 145 atoms): 78 to 2,332 s each on 16 vCPUs (AMD EPYC, Intel Xeon).", "a search for a fragment's poses with the learned potential PET-MAD (103 atoms): 202 s on 16 vCPUs (AMD EPYC).", "a search for a fragment's poses among spectators with the learned potential PET-MAD (145 atoms): 1,094 s on 16 vCPUs (Intel Xeon).", "r²SCAN+rVV10 single point on a slab in our DFT code, with a search for lower electronic states, 2 runs (142 to 145 atoms): 386 to 1,121 s each on 16 vCPUs (Intel Xeon).", "optB88-vdW single point on a slab in our DFT code, with a search for lower electronic states, 2 runs (142 to 145 atoms): 119 to 242 s each on 16 vCPUs (Intel Xeon).", "RPBE single point on a slab in our DFT code, with a search for lower electronic states, 2 runs (142 to 145 atoms): 64 to 220 s each on 16 vCPUs (AMD EPYC, Intel Xeon).", "rev-vdW-DF2 force constants of an adsorbate by finite differences in our DFT code (145 atoms): 817 s on 16 vCPUs (AMD EPYC)."]}